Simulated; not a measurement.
{"formula": "AgAuGa2O4", "space_group": "P-6m2", "property": "effective masses", "method": {"name": "r²SCAN without spin–orbit coupling or phonons, as the bare bands' conductivity masses, averaged over each edge's carriers at 300 K", "program": "The DFT code and BoltzTraP2 26.3.1", "known_error": "Our tests don't cover masses that fail their checks, or that are from a gap under 0.1 eV."}, "notes": ["Carrier masses, by BoltzTraP2 on the DFT code's bands in r²SCAN without spin–orbit coupling, whose gap is 0.08 eV. They are averaged over the carriers in all of a band edge's valleys at 300 K, with one relaxation time. The figures in these notes are only a guide, and aren't given as values.", "The remaining notes are on the crystal's structure and ground state.", "r²SCAN puts Cu's and Ag's filled d levels too high, so such a compound's gap is typically 0.8 to 1.5 eV too narrow, and can close."], "caution": "Some of these results are doubtful; see the notes after them.", "structure": {"cell": {"a": 2.993, "c": 12.372}, "sites": [["Ag", "1a", 0, 0, 0], ["Au", "1d", "1/3", "2/3", 0.5], ["Ga", "2i", "2/3", "1/3", 0.2507], ["O", "2g", 0, 0, 0.1699], ["O", "2h", "1/3", "2/3", 0.3308]], "relaxed_in": "r²SCAN", "starting_structure": "a calculated one from the Open Quantum Materials Database"}, "values": {"electron_mass_mₑ": null, "hole_mass_mₑ": null}, "ground_state": {"method": "r²SCAN", "program": "dft", "energy_above_hull_meV_per_atom": 4, "magnetic_order": "none"}, "notes_on_the_results": {"notes": ["Electrons, whose edge lies at Γ: 0.51 mₑ in the ab plane and 0.27 along c, with a harmonic mean of 0.39. Their density-of-states mass, with all bands and valleys, is 0.40 mₑ. At the edge's own wavevector, the next band lies 2.08 eV higher. Among the states within 0.1 eV of the edge, that vertical distance falls to about 1.67 eV.", "Holes, whose edge lies at L: 0.44 mₑ in the ab plane and 24.7 along c, with a harmonic mean of 0.65. Their density-of-states mass, with all bands and valleys, is 4.15 mₑ. At the edge's own wavevector, the next band lies 1.41 eV lower. Among the states within 0.1 eV of the edge, that vertical distance falls to about 1.23 eV.", "With a gap under 0.1 eV the masses are unsure, since a slight error in the levels could close it, or change a light mass greatly."]}, "run_times": {"this_property": ["r²SCAN single point with band energies, 4 runs (8 atoms, 676 k-points): from 17 s (bands at 68 k-points) to 28 s (bands at 190 k-points) on 4 vCPUs (AMD EPYC), summing to 90 s.", "r²SCAN single point with band energies, 2 runs (8 atoms, 676 k-points, bands at 320 k-points): 8 to 12 s each on 16 vCPUs (AMD EPYC).", "BoltzTraP2, band interpolation and Boltzmann transport (8 atoms, 2 bands, 535 irreducible k-points): 91 s on 4 vCPUs (AMD EPYC).", "Together these used 17 vCPU-minutes."]}}